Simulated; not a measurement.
{"formula": "Y11Ir4In9", "space_group": "Cmmm", "property": "plasma frequency and Fermi velocity", "method": {"name": "r²SCAN", "program": "The DFT code and BoltzTraP2 26.3.1", "known_error": "In our tests on 28 metals, its plasma frequencies missed the measured ones by 13% in the median and were mostly too high, most of all in the magnets Fe and FeSn, at 1.7 and 2.6 times the measured."}, "notes": ["BoltzTraP2 interpolated the bands from 460 irreducible k-points. The sums over the Fermi surface are at 300 K, without spin–orbit coupling. The plasma frequency is Drude's, unscreened. All electrons are taken to have one mean free path λ, which isn't calculated. Correlations that make electrons heavier are left out."], "values": {"plasma_frequency_eV": 3.07, "rms_fermi_velocity_1e5_m_per_s": 4.06, "resistivity_times_mean_free_path_1e-16_ohm_m2": 25.2, "lowest_plasma_frequency_eV": 1.56, "highest_plasma_frequency_eV": 4.6, "resistivity_times_mean_free_path_along_best_axis_1e-16_ohm_m2": 12.9, "resistivity_times_mean_free_path_along_worst_axis_1e-16_ohm_m2": 63.9}, "structure": {"cell": {"a": 14.545, "b": 21.767, "c": 3.693}, "sites": [["Y", "2a", 0, 0, 0], ["Y", "4g", 0.3118, 0, 0], ["Y", "4i", 0, 0.1633, 0], ["Y", "4i", 0, 0.3753, 0], ["Y", "8p", 0.2463, 0.1689, 0], ["Ir", "8q", 0.1541, 0.3982, 0.5], ["In", "2c", 0.5, 0, 0.5], ["In", "8q", 0.1041, 0.2645, 0.5], ["In", "8q", 0.1464, 0.0709, 0.5]], "relaxed_in": "r²SCAN", "starting_structure": "a calculated one from the Alexandria database"}, "ground_state": {"method": "r²SCAN", "program": "dft", "energy_above_hull_meV_per_atom": 0, "magnetic_order": "none"}, "notes_on_the_results": {"notes": ["The plasma frequency is 4.60 eV along c, 2.17 along a and 1.56 along b, with a root mean square of 3.07. On their own k-mesh, these sums have 0.53 states per eV and atom at the Fermi level.", "The resistivity times λ is 12.9 × 10⁻¹⁶ Ω m² along c, 38.3 along a and 63.9 along b, with a harmonic mean of 25.2."]}, "run_times": {"this_property": ["r²SCAN single point with band energies, 7 runs (24 atoms, 99 k-points): from 25 s (bands at 36 k-points) to 2.5 min (bands at 320 k-points) on 16 vCPUs, summing to 9.5 min.", "BoltzTraP2, band interpolation and Boltzmann transport, 4 runs (24 atoms, 14 bands): from 3 s (78 irreducible k-points) to 6 s (460 irreducible k-points) on 4 vCPUs (AMD EPYC), summing to 18 s.", "Together these used 2.6 vCPU-hours."]}}